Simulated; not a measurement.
{"formula": "BiOBr", "space_group": "P4/nmm", "property": "a calculation that gave no result", "of": "relaxed structure and ground state", "method": {"name": "AM05", "program": "VASP 6.6.1", "in_general": "The crystal is relaxed with density functional theory in VASP, a plane-wave PAW code, using AM05, a GGA functional, with spin. DFT starts from a learned potential's guess (PET-MAD or PET-OMat) where that lies near the starting structure, and from the starting structure too where the guess goes far. A few collinear magnetic orders are tried wherever a moment survives, and the relaxation keeps the starting symmetry unless such an order lowers it. All this is at 0 K, for perfectly ordered crystals, without zero-point energy, spin–orbit coupling, a Hubbard U or long-range dispersion forces. VASP gives the energies, forces and stresses, and our own optimiser moves the atoms and the cell, with the stress corrected for the finite cutoff."}, "notes": ["Its times may leave out other runs that it had begun."], "structure": {"relaxed_in": null, "starting_structure": "a measured one from the Crystallography Open Database", "before_relaxation": {"space_group": "P4/nmm", "origin_choice": 2, "cell": {"a": 3.916, "c": 8.077}, "sites": [["Bi", "2c", 0.25, 0.25, 0.154], ["O", "2a", 0.75, 0.25, 0], ["Br", "2c", 0.25, 0.25, 0.653]]}}, "notes_on_the_results": {"notes": ["The electrons did not reach self-consistency."]}, "run_times": {"this_calculation": ["VASP, AM05 single point (6 atoms, 75 k-points, spin-polarised, light settings): 26 s on 16 vCPUs (AMD EPYC).", "The learned potential PET-OMat, finite-difference Hessian to precondition DFT's relaxation, 2 runs (6 atoms): 11 to 14 s each on 4 vCPUs (AMD EPYC).", "VASP, AM05 relaxation (6 atoms, 75 k-points, 15 steps): 8.3 min on 16 vCPUs (AMD EPYC).", "VASP, AM05 relaxation, with its SCF unconverged, 2 runs (6 atoms, 32 k-points): 4.7 to 8.1 min each on 16 vCPUs.", "VASP, check of an input that wasn't run, unfinished: 2 s on 16 vCPUs (Intel Xeon).", "Together these used 5.8 vCPU-hours."]}}